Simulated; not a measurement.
{"formula": "Cu3NbSeS3", "space_group": "R3m", "property": "spin–orbit splittings at the band edges", "method": {"name": "r²SCAN with spin–orbit coupling", "program": "dft", "known_error": "In our tests on 11 semiconductors with no atom heavier than tellurium, r²SCAN's split-off energies were typically 5% under the measured ones (in Carrier and Wei, arXiv:cond-mat/0403409), while its gaps are usually too narrow, and its spin splittings have had only one test against measurement (Sakano et al., arXiv:1205.3005)."}, "notes": ["The bands, and so the gap, were made self-consistent with spin–orbit coupling, with no atom moved.", "Coordinates of k are in the reciprocal axes of the conventional cell.", "The remaining notes are on the crystal's structure and ground state.", "r²SCAN puts Cu's and Ag's filled d levels too high, so such a compound's gap is typically 0.6 to 1.1 eV too narrow, and can close."], "values": {"r²SCAN_gap_without_the_coupling_eV": 1.73, "r²SCAN_gap_with_the_coupling_eV": 1.72, "valence_top_at": "zone-boundary point k = (0, 1, 0.5)", "conduction_bottom_at": "zone-boundary point k = (0.5, 0, 0.5)", "valence_spin_splitting_meV": 0, "valence_spin_splitting_coefficient_α_eV_Å": "under 0.05", "conduction_spin_splitting_meV": 0, "conduction_spin_splitting_coefficient_α_eV_Å": 0.07}, "structure": {"cell": {"a": 7.885, "c": 9.412}, "sites": [["Cu", "9b", 0.1637, 0.8363, 0], ["Nb", "3a", 0, 0, 0.1705], ["Se", "3a", 0, 0, 0.4296], ["S", "9b", 0.1743, 0.8257, 0.7528]], "relaxed_in": "r²SCAN", "starting_structure": "a calculated one from the Open Quantum Materials Database"}, "ground_state": {"method": "r²SCAN", "program": "dft", "energy_above_hull_meV_per_atom": 0, "magnetic_order": "none"}, "notes_on_the_results": {"notes": ["Without the coupling, the valence edge at the zone-boundary point k = (0, 1, 0.5) has three levels within 43 meV. With it, the second pair of levels there lies 7.3 meV lower than the first, and the third 66 meV lower. The closest fit to one threefold level has a split-off energy of 45 meV. That doesn't count as a value, since unrelated levels can fit so small an energy by chance.", "Without the coupling, the conduction edge isn't a threefold level that lies clear of the other bands, so it gets no split-off energy.", "Spins at the valence edge: the band's two branches lie within 1 meV of each other. Near the zone-boundary point k = (0, 1, 0.5) they have no splitting that is linear in k, or one with a coefficient under 0.05 eV Å.", "Spins at the conduction edge: the band's two branches lie within 1 meV of each other. Near the zone-boundary point k = (0.5, 0, 0.5) they part by 2αk, with a linear coefficient α of 0.07 eV Å along [2 1 −3], 0.05 along [0 1 0], and next to nothing at right angles to both. The spins turn the opposite way to k as k goes round the point, in Dresselhaus's pattern. Their component along any one axis makes up at most 61% of their squared length, with each direction of k weighted by its splitting squared. The points that are equivalent to it, or nearly, have other axes, and over them all the share is 42%. Rashba's pattern makes up 5% of the spins' squared length, with the same weights."]}, "run_times": {"this_property": ["r²SCAN+SOC single point with band energies (8 atoms, 54 k-points, with a search for the band edges over many further k-points): 18 s on 16 vCPUs (AMD EPYC)."]}}